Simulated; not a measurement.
{"formula": "KGdP2O7", "space_group": "C2", "property": "magnetic ordering temperature, exchange couplings and magnons", "method": {"name": "r²SCAN fit to collinear orders' energies, with a classical Monte Carlo", "program": "The DFT code and UppASD 6.0.2", "known_error": "Our tests had too few crystals with such spins to give its error."}, "notes": ["These values belong to the calculated collinear order, which may well not be the real one, and another order would have others.", "The couplings are from the energies of collinear orders, with the relaxed crystal held. 10 runs were made, in cells of up to 22 atoms. The k-meshes have 30 to 36 points.", "They are fitted to E = −Σ J e·e over pairs of unit vectors, so a positive J favours parallel spins. There are 5 couplings, out to 8.0 Å, which take in those of longer bonds. The fit has no separate term for one bond within that reach, at 7.89 Å, so its coupling is either missing or taken in by others. They have as many terms as there are energies, so nothing tests the fit.", "The model leaves out anisotropy, which can hold a collinear order against a small gain.", "The Curie–Weiss temperature is much rougher than an ordering temperature, and can have the wrong sign where couplings compete.", "A coupling's neighbours are the number of such pairs that an atom of its first site has, on average.", "With the same couplings, quantum spins S would have mean-field and Curie–Weiss temperatures (S + 1)/S times as large as these classical ones.", "The model leaves out the spins' dipolar energy, which matters where they order at a few kelvin.", "The remaining notes are on the crystal's structure and ground state.", "The gap in r²SCAN is typically 20 to 30% too narrow, by our tests.", "r²SCAN can choose the wrong magnetic order, or give one to a crystal that really has none."], "caution": "Some of these results are doubtful; see the notes after them.", "values": {"curie_temperature_K": null, "mean_field_temperature_K": null, "curie_weiss_temperature_K": -0.15, "model_keeps_the_order": false, "magnon_bandwidth_meV": null, "mean_spins_with_what_they_induce_μB": {"Gd": 7.0}, "chief_couplings": [{"pair": "Gd–Gd", "distance_Å": 4.8, "neighbours": 2, "J_meV": -0.01}, {"pair": "Gd–Gd", "distance_Å": 5.81, "neighbours": 4, "J_meV": 0.0}, {"pair": "Gd–Gd", "distance_Å": 7.17, "neighbours": 6, "J_meV": 0.0}, {"pair": "Gd–Gd", "distance_Å": 7.97, "neighbours": 2, "J_meV": 0.0}]}, "structure": {"cell": {"a": 7.161, "b": 9.16, "c": 4.803, "beta": 99.1}, "sites": [["K", "2a", 0, 0, 0], ["Gd", "2a", 0, 0.6059, 0], ["P", "4c", 0.1981, 0.2814, 0.43], ["O", "2b", 0, 0.2145, 0.5], ["O", "4c", 0.1567, 0.4285, 0.2867], ["O", "4c", 0.1685, 0.7867, 0.2924], ["O", "4c", 0.2368, 0.6681, 0.7654]], "relaxed_in": "r²SCAN", "starting_structure": "a calculated one from the Alexandria database"}, "ground_state": {"method": "r²SCAN", "program": "dft", "energy_above_hull_meV_per_atom": 47, "magnetic_order": "ferromagnetic", "kind_of_order_is_decided_in_this_method": false}, "notes_on_the_results": {"notes": ["All of one atom's couplings add up to: Gd −0.04 meV.", "Cooled in UppASD, the model ends in another collinear order, 0.04 meV per spin below this order. In that state the Gd–Gd pairs at 4.80 Å that are parallel in this order have a mean cosine of −1.00, and the Gd–Gd pairs at 7.17 Å that are parallel in this order have a mean cosine of −0.33.", "In a classical Monte Carlo (UppASD) the cooled state orders at 0.13 K, against 0.19 K in mean field. Since that state isn't the collinear order that was calculated, neither of its temperatures is given as a value.", "The remaining notes are on the crystal's structure and ground state.", "The magnetic order is undecided, since the lowest states are too close to rank with confidence."]}, "run_times": {"this_property": ["r²SCAN single point, 6 runs (22 atoms, spin-polarised): from 35 s (32 k-points) to 65 s (36 k-points) on 4 vCPUs (Intel Xeon), summing to 4.6 min.", "r²SCAN single point, 4 runs (22 atoms, spin-polarised): from 13 s (32 k-points) to 19 s (36 k-points) on 16 vCPUs (Intel Xeon), summing to 66 s.", "UppASD, classical Heisenberg Monte Carlo temperature scan with the model's ground state (1 spin and 7 couplings per cell, supercells of some thousands of spins): 39 s on 16 vCPUs (AMD EPYC).", "Together these used 46 vCPU-minutes."]}}